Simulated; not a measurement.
{"formula": "V4Ge2C", "space_group": "Pbam", "property": "plasma frequency and Fermi velocity", "method": {"name": "r²SCAN", "program": "The DFT code and BoltzTraP2 26.3.1", "known_error": "In our tests on 28 metals, its plasma frequencies missed the measured ones by 13% in the median and were mostly too high, most of all in the magnets Fe and FeSn, at 1.7 and 2.6 times the measured."}, "notes": ["BoltzTraP2 interpolated the bands from 192 irreducible k-points. The sums over the Fermi surface are at 300 K, without spin–orbit coupling. The plasma frequency is Drude's, unscreened. All electrons are taken to have one mean free path λ, which isn't calculated. Correlations that make electrons heavier are left out."], "structure": {"cell": {"a": 6.539, "b": 9.124, "c": 3.006}, "sites": [["V", "4g", 0.1759, 0.0794, 0], ["V", "4h", 0.1367, 0.8024, 0.5], ["Ge", "4g", 0.0662, 0.3629, 0], ["C", "2b", 0, 0, 0.5]], "relaxed_in": "r²SCAN", "starting_structure": "a calculated one from the Alexandria database"}, "values": {"plasma_frequency_eV": 2.52, "rms_fermi_velocity_1e5_m_per_s": 2.2, "resistivity_times_mean_free_path_1e-16_ohm_m2": 19.8, "lowest_plasma_frequency_eV": 2.08, "highest_plasma_frequency_eV": 2.88, "resistivity_times_mean_free_path_along_best_axis_1e-16_ohm_m2": 17.1, "resistivity_times_mean_free_path_along_worst_axis_1e-16_ohm_m2": 27.5}, "ground_state": {"method": "r²SCAN", "program": "dft", "energy_above_hull_meV_per_atom": 47, "magnetic_order": "none"}, "notes_on_the_results": {"notes": ["The plasma frequency is 2.88 eV along b, 2.53 along c and 2.08 along a, with a root mean square of 2.52. On their own k-mesh, these sums have 0.64 states per eV and atom at the Fermi level.", "The resistivity times λ is 17.1 × 10⁻¹⁶ Ω m² along c, 17.7 along b and 27.5 along a, with a harmonic mean of 19.8."]}, "run_times": {"this_property": ["r²SCAN single point with band energies, 3 runs (14 atoms, 264 k-points): from 10 s (bands at 90 k-points) to 20 s (bands at 320 k-points) on 16 vCPUs (AMD EPYC), summing to 44 s.", "BoltzTraP2, band interpolation and Boltzmann transport, 2 runs (14 atoms, 12 bands): 3 s (192 irreducible k-points) and 4 s (90 irreducible k-points) on 4 vCPUs (AMD EPYC).", "Together these used 12 vCPU-minutes."]}}